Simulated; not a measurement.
{"film": "Ru", "face": "Ru(0001)", "precursor": "Ru(acac)3", "co_reactants": ["NH3"], "abbreviations": {"Hacac": "acetylacetone (enol), C5H8O2", "acac": "acetylacetonate, C5H7O2"}, "about": "A calculated cycle of thermal atomic layer deposition (ALD), in growth on one face of the film itself, so it says nothing of nucleation on another material. Its values are calculated, and use a measurement only where they say so. The precursor and the process may never have been tried, and volatility wasn't calculated. * marks an adsorbed species, (g) a gas and (s) a solid. Formulas show which atoms are joined, and no multiple bonds.", "caveat": "In rev-vdW-DF2's tests of this slab with Cl, CO and an adatom, a finer k-mesh than the energies' moved an energy of adsorption by up to 0.01 eV (0.5%), a wider cell (where the site was the same) by 0.01 eV (0.6%), and more held layers by 0.07 eV (3.3%), where the percentages are of those energies' mean size.", "series": ["Thermal ALD on Ru(0001) with NH3, in which the metal's precursor changes", "Thermal ALD on Ru(0001) from Ru(acac)3, in which the co-reactant changes", "Thermal ALD from Ru(acac)3 and NH3, in which the film or its face changes"], "conditions": "Ru(acac)3 at 10 Pa for 2 s, then NH3 at 100 Pa for 10 s, each followed by 5 s in vacuum.", "method": {"slab": "The slab was cut from the crystal at rev-vdW-DF2's lattice (a = 2.711, c = 4.276 Å), and is 6.4 Å thick, with its lowest 50% of atoms held.", "dft": "Plane-wave PAW DFT in our DFT code. Each adsorbed fragment and each step was calculated alone on a slab about 11 to 14 Å wide. Learned potentials proposed poses and paths, and rev-vdW-DF2 gave the structures and the adsorbates' harmonic vibrations. r²SCAN+rVV10, optB88-vdW and RPBE are single points on those. optB88-vdW is close kin to rev-vdW-DF2, so their agreement shows little. RPBE has no dispersion, and can leave a molecule unbound on those structures, which acts as a false barrier to its landing, so its kinetics means little for bulky precursors.", "network": "The steps were listed by rule: the loss of each ligand, the scissions of small fragments, chosen transfers of H and of ligands, and the ways to volatile products. A step outside that list may be faster. A metal complex or silane that any of our cycles doses is taken only in the pose in which it lands, even where a step makes it on the face. Some have a form that is lower by 0.2 to about 2 eV, so such a step can be far too slow. A larger ligand breaks down only by the one or two routes that a rough search with the learned potential PET-MAD found easiest, and takes H in one order. That choice matters: for one Ru precursor, adding other cycles' carbon fragments cut the growth 7 to 600 times, and the precursor's own deposition thousands of times.", "rates": "Harmonic transition-state theory, on the adsorbates' own modes less a saddle's lowest, with those under 50 cm⁻¹ raised to that, and ideal gases with their full entropy. There's no tunnelling, and equivalent paths count once. Diffusion and a molecule's landing in its adsorbed state are assumed to have no barrier. An atom joins or leaves a solid, with no barrier, as a bare adatom. On a flat face a lone one usually lies well above the solid, so the last ligand may leave more easily at a real step or island. A metal atom can also do so with one of the face's O, as at a kink, and in a further run with one halogen. Either can give etching, which may or may not be real. Where DFT's layers of a compound film's own elements, or of Al or Zn, gather into islands, atoms also pass straight between those and the solids, which can speed etching as well as growth, though a step's values are a lone adatom's. Other atoms first have to leave theirs.", "simulation": "Our own mean-field rate equations, with 15 sites a nm² and nothing fitted to measurements, ran from the clean face for up to 100 cycles. Residues can go on building up for thousands, so even a growth that isn't marked as still changing may later fall, or stop. By-products never return, one with a metal, Si or B but no C or H leaves no faster than its vapour pressure in that functional allows (where it isn't also a reactant, and the calculated solids and 100 Pa of O2 can make it up; RPBE's is often many powers of ten above the others', and can give false etching), and the face keeps its structure. In a cycle, residues stay on top and block the face, and a solid that their chemical potentials favour is only noted. The precursor was also run by itself, on the steps that all its cycles on this face share, and once more with its metal's carbides, nitrides, oxides and phosphides free to grow and one atomic layer of the film within reach. Any carbon of its own can also become graphite, with no barrier, in a third such run, and in no other. In those three its own O, and its N except on a nitride, are crowded as its other fragments are. No other solid has a surface of its own, so the model can miss the growth of an oxide that ends a real window. The cycles ended sooner only where they repeated exactly, or were very slow to integrate. Any others are marked as still changing if their deposit varied by over 5% plus 0.005 atoms a nm² in the last 30, unless they swing. A swing's mean can depend on the time steps. Bare foreign adatoms that are under 1e-20 a site name no solid, unless the face also holds islands of them, or bare carbon chains.", "crowding": "A fragment's binding weakens as in DFT's layers of it, or of one with the same two or more atoms other than H, and steeply beyond the densest, which a small cell can make too sharp for a large ligand. Any other, and NH3, is raised by the layer's spreading pressure times its van der Waals footprint, and if it's volatile by at most its binding. Any attraction in DFT's layers is left out, unless single atoms gather into islands. A gas with a calculated vapour pressure counts as volatile above 1e-4 Pa, a sharp switch that can itself start or stop the growth. Only this cycle's own layers lend their curves, so another cycle on this face may crowd the same fragment differently. A molecule that may lie on top of the layer takes almost no room, so one that evaporates slowly can pile up past a layer. A metal complex's saddle is raised as its reactants are, and any other by the mean of its two sides. There are no hydrogen bonds between unlike species, so NH3 and H2O are hindered too much. In 5678 of our rev-vdW-DF2 calculations of a fragment or a saddle in a layer of another, made after this rule was chosen, the mean rise was 0.52 eV, and 0.80 eV by this rule, whose mean error was 0.50 eV (77% of the rises' mean size). 40% of those layers were of O, CO, Cl or F, and 75% on pure metals. A full layer can jam, since a step's products need their whole size in it, which can give a false lack of growth. Growth can be very sensitive to those sizes: making one residue 7% smaller cut one cycle's a hundredfold, and giving fragments that differ only in H their own sizes, in place of one, moved some onsets by over 200 K, in several functionals alike. The model also assumes that H crowds only H, that bare metal atoms crowd only each other, that a co-reactant's own O, N, halogen, Si, B, Al or Zn species crowd only each other (but for O beside a halide or oxide precursor), and that all the rest crowd each other. In DFT's layers those groups do crowd each other. The assumption stands in for a real layer's defects and for reactions on top of it, so the groups' amounts can add up to more than a real face holds. One further run has a single group. Where a layer was calculated in two cells, and its lone fragment binds more strongly in the wider one than in the narrower, that gain is left out, as is any smaller repulsion."}, "checks_against_measurements": ["This model missed our pass mark against published processes (70% of each outcome right, and temperatures within 50 K, better than guessing their median and 75% in order). So did an earlier version, whose cases guided its changes. It ran at its own doses, on flat faces, and is fitted to no case, but wasn't built blind to any. Growth counted, self-limited or not, at any temperature that the paper tried, unless one foreign solid stayed favoured. The figures are rev-vdW-DF2's. Its new cases are too few for a pass. Of 6 processes that grew the metal, it grew it in 3, but all of those are just old cases with one more dose. In 6 that grew an oxide or a nitride, it grew no metal, but nothing else either. For 7 precursors, its temperatures of decomposition were a mean 219 K from the published ones (42% of the absolute temperature; +162 K with its sign), or 120 K (23%; +40 K) if their carbon can become graphite, against 85 K for guessing their median. Many of the published ones are only upper bounds, and one is disputed. On the old cases, which are no test of the changes, it grew the metal in 19 of the 24 that did (RPBE in 4, and rev-vdW-DF2 in 2 if every adsorbate crowds every other), and wrongly in 3 of the 11 that didn't. It was off by 78 K (16%; +58 K) in 18 lowest reported temperatures of growth, against 47 K for guessing, and by 267 K (50%; +255 K) in 8 of decomposition, or 126 K (24%; +37 K) with graphite, against 86 K. Temperatures outside 50 to 650 °C count as those ends, and without graphite 9 of the 15 precursors didn't decompose below 650 °C. Most of the processes that grew the metal burn the ligands of Ru, Rh or Ir, and none confirms the model's growth from a chloride, or of a silicide or an aluminide.", "Against the tabulated enthalpies of 26 whole reactions of 12 precursors (halides, carbonyls and RuO₄), for each molecule of precursor, the mean absolute error was 1.57 eV (47% of the mean size) in rev-vdW-DF2, 1.59 (47%) in r²SCAN+rVV10, 1.94 (57%) in optB88-vdW and 1.76 (52%) in RPBE. Every one was too far uphill in every method, so the methods' spread doesn't show this error. VASP repeated three of them in all but RPBE, and was a further 0.05 to 0.36 eV uphill (2% to 13% of the error). In rev-vdW-DF2, 93 differences between them of over 0.3 eV (5.1 on average) were 15% off, and 95% had the right sign. So rev-vdW-DF2 missed our pass mark (0.5 eV and 15%). For 3 that burn two precursors' ligands, the mean absolute error was 5.53 eV (8.9% of the mean size) in rev-vdW-DF2, 4.46 (7.1%) in r²SCAN+rVV10, 5.67 (9.1%) in optB88-vdW and 4.88 (7.8%) in RPBE. So rev-vdW-DF2 missed our pass mark (the same).", "Against 15 barriers of small molecules on Ru, Rh, Ir and NiAl, derived from measurements (three are those of functionals that match molecular beams, one of them RPBE), the mean absolute error was 0.41 eV (46% of the mean size) in rev-vdW-DF2, 0.50 (55%) in r²SCAN+rVV10, 0.35 (39%) in optB88-vdW and 0.16 (18%) in RPBE. On average rev-vdW-DF2 put the 7 from the gas 0.56 eV (77%) too low, the 5 splittings on the surface 0.29 eV (31%) too low and the 3 recombinations 0.28 eV (22%) too high. In rev-vdW-DF2, 29 differences between them of over 0.2 eV (0.87 on average) were 58% off, and 86% had the right sign. So rev-vdW-DF2 missed our pass mark (0.2 eV and 25%, with differences under 50% off and 85% right in sign). RPBE met it. Trends between faces are barely tested. No measured case had a halogen, a precursor or a large ligand, or was on Mo or a silicide.", "Against 9 binding energies of H, O and small molecules on Ru, Rh and Ir, derived from measurements, the mean absolute error was 0.33 eV (29% of the mean size) in rev-vdW-DF2, 0.49 (43%) in r²SCAN+rVV10, 0.33 (29%) in optB88-vdW and 0.29 (25%) in RPBE. In rev-vdW-DF2, all of them were too strong. RPBE's error is mostly that of NH₃ and two alkanes, which it binds too weakly or not at all. In rev-vdW-DF2, 7 differences between them of over 0.2 eV (0.61 on average) were 25% off, and 100% had the right sign. So rev-vdW-DF2 missed our pass mark (0.2 eV and 25%, with differences under 50% off and 85% right in sign). Trends between faces are barely tested. No measured case had a halogen, a precursor or a large ligand, or was on Mo or a compound."], "this_network": {"fragments": 67, "steps": {"with a saddle": 103, "with no saddle on their lowest proposed path": 2, "with an estimated top": 1}, "layers": 17}, "how_steps_are_given": "Each functional's list is the reaction energy and the barrier (electronic, in eV), and log10 of the rate constant per second at 200, 300 and 400 °C. All are for the bare face, and count from reactants that lie apart, so crowding changes them. A rate is the constant times each reactant's coverage, and a landing's is for one site at its dose's pressure. The bonds and the prefactor are rev-vdW-DF2's, and the prefactor goes with the electronic barrier at 300 °C. The lists of fastest steps rank only scissions, chosen transfers and desorption, and not additions or most other reverse steps, which may be faster.", "cycle": {"simulation": "rev-vdW-DF2's at 400 °C", "outcome": "self-limited growth", "its last cycle's balance for each Ru atom, to two figures, without traces but with side reactions, which an endless supply of gas can make huge": "Ru(acac)3(g) + 10 NH3(g) → Ru(s) + 9 HCN(g) + 6 CO(g) + 21 H2(g) + 0.65 N2(g)", "route": "One closed route along that cycle's net flows, for one unit of Ru. Others run beside it, so its net reaction needn't be the balance.", "net": {"reaction": "Ru(acac)3(g) + 9 NH3(g) → Ru(s) + 9 HCN(g) + 6 CO(g) + 39/2 H2(g)", "electronic energy, and free energy at 200, 300 and 400 °C with each gas at 1 bar, in eV": {"rev-vdW-DF2": [28.34, 7.37, 4.01, 0.61], "r²SCAN+rVV10": [31.78, 10.8, 7.44, 4.04], "optB88-vdW": [27.25, 6.27, 2.91, -0.49], "RPBE": [25.15, 4.17, 0.81, -2.59]}, "agreement": "The functionals agree on the sign at 300 °C, where they differ by up to 6.63 eV, or 175% of its mean size.", "by_other_methods": {"about": "Enthalpy at 298 K, partly from measurement. The gases and the solid's free atoms are in each method, in Gaussians, with rev-vdW-DF2's vibrations. The atoms condense by their elements' measured enthalpies of sublimation (CRC Handbook, 2000), and a compound forms from its elements in rev-vdW-DF2. It has no spin–orbit coupling, whose lowering of a heavy atom would put deposition further downhill. No rate or simulation uses it. Against the tabulated enthalpies of 12 reductions of gaseous halides and oxides by H₂, the mean absolute error was 0.46 eV (20% of the mean size) in ωB97M-V, 0.55 (23%) in ωB97M(2) and 0.35 (15%) in CCSD(T). So ωB97M-V missed our pass mark (0.5 eV and 15%). On the 26 reactions by which the slabs' methods were checked, the mean absolute error was 0.72 eV (21% of the mean size) in ωB97M-V, 0.85 (25%) in ωB97M(2) and 0.32 (9.4%) in CCSD(T). On the 3 that burn ligands, the mean absolute error was 1.68 eV (2.7% of the mean size) in ωB97M-V, 1.68 (2.7%) in ωB97M(2) and 0.32 (2.1%) in CCSD(T) (on the 1 that gave a value). No scored case had Rh or Ir.", "enthalpy_at_25_°C_eV": {"ωB97M-V": 22.15, "ωB97M(2)": 21.46}}}, "doses": [{"dose": "Ru(acac)3", "sum": "Ru(acac)3(g) + 6 N* → Ru(s) + 6 HCN(g) + 6 CO(g) + 15/2 H2(g) + 3/2 C2*", "steps": [{"step": "Ru(acac)3(g) → Ru(acac)3*", "rev-vdW-DF2": [-3.3, 0.0, 3.6, 3.6, 3.5], "r²SCAN+rVV10": [-3.88, 0.0, 3.6, 3.6, 3.5], "optB88-vdW": [-3.23, 0.0, 3.6, 3.6, 3.5], "RPBE": [1.01, 1.01, -16.8, -15.0, -13.7]}, {"step": "Ru(acac)3* → Ru(CH3C(O)CHC(CH2)O)(acac)2* + H*", "rev-vdW-DF2": [-1.77, 0.24, 11.6, 11.9, 12.0], "r²SCAN+rVV10": [-2.25, 0.13, 12.8, 12.8, 12.8], "optB88-vdW": [-1.5, 0.34, 10.5, 10.9, 11.3], "RPBE": [-0.39, 0.28, 11.2, 11.5, 11.7], "bonds_at_the_saddle": "C–H 1.42 Å", "log10_prefactor": 14.0}, {"step": "Ru(CH3C(O)CHC(CH2)O)(acac)2* → Ru(acac)2* + CH3C(O)CHC(CH2)O*", "rev-vdW-DF2": [-0.54, 0.59, 7.0, 8.1, 8.9], "r²SCAN+rVV10": [-0.44, 0.82, 4.5, 6.1, 7.2], "optB88-vdW": [-0.43, 0.57, 7.3, 8.3, 9.1], "RPBE": [-0.67, 0.37, 9.4, 10.1, 10.6], "bonds_at_the_saddle": "Ru–O 2.77 Å", "log10_prefactor": 13.3}, {"step": "Ru(acac)2* → Ru(CH3C(O)CHC(CH2)O)(acac)* + H*", "rev-vdW-DF2": [-0.67, 0.23, 11.9, 12.1, 12.3], "r²SCAN+rVV10": [-0.81, 0.16, 12.7, 12.8, 12.9], "optB88-vdW": [-0.61, 0.32, 11.0, 11.3, 11.6], "RPBE": [-0.55, 0.34, 10.7, 11.1, 11.4], "bonds_at_the_saddle": "C–H 1.40 Å", "log10_prefactor": 14.1}, {"step": "Ru(CH3C(O)CHC(CH2)O)(acac)* → Ru(acac)* + CH3C(O)CHC(CH2)O*", "note": "Its top is the highest of several saddles.", "rev-vdW-DF2": [0.34, 1.27, 0.2, 2.5, 4.1], "r²SCAN+rVV10": [0.42, 1.4, -1.2, 1.3, 3.1], "optB88-vdW": [0.26, 1.33, -0.4, 2.0, 3.7], "RPBE": [-0.86, 1.04, 2.6, 4.5, 5.8], "bonds_at_the_saddle": "Ru–O 2.94 Å", "log10_prefactor": 13.6}, {"step": "Ru(acac)* → Ru(CH3C(O)CHC(CH2)O)* + H*", "rev-vdW-DF2": [-0.72, 0.23, 10.7, 10.9, 11.0], "r²SCAN+rVV10": [-0.91, 0.08, 12.4, 12.2, 12.1], "optB88-vdW": [-0.56, 0.43, 8.6, 9.2, 9.5], "RPBE": [0.11, 1.06, 1.9, 3.6, 4.8], "bonds_at_the_saddle": "C–H 1.39 Å", "log10_prefactor": 12.9}, {"step": "Ru(CH3C(O)CHC(CH2)O)* → Ru* + CH3C(O)CHC(CH2)O*", "rev-vdW-DF2": [-0.05, 0.51, 7.1, 8.0, 8.7], "r²SCAN+rVV10": [-0.1, 0.51, 7.1, 8.0, 8.7], "optB88-vdW": [0.04, 0.51, 7.1, 8.0, 8.7], "RPBE": [0.18, 0.55, 6.7, 7.7, 8.4], "bonds_at_the_saddle": "Ru–O 2.33 Å", "log10_prefactor": 12.5}, {"step": "CH3C(O)CHC(CH2)O* → CH2C(O)CHC(CH2)O* + H*", "times": "3", "rev-vdW-DF2": [-0.6, 0.17, 11.9, 12.1, 12.2], "r²SCAN+rVV10": [-0.65, 0.18, 11.8, 12.0, 12.1], "optB88-vdW": [-0.53, 0.25, 11.0, 11.3, 11.5], "RPBE": [-0.47, 0.27, 10.9, 11.2, 11.4], "bonds_at_the_saddle": "C–H 1.44 Å", "log10_prefactor": 13.5}, {"step": "CH2C(O)CHC(CH2)O* → CH2C(O)CHC(CH)O* + H*", "times": "3", "rev-vdW-DF2": [0.43, 0.96, 4.6, 6.2, 7.2], "r²SCAN+rVV10": [0.42, 0.98, 4.4, 6.0, 7.1], "optB88-vdW": [0.56, 1.09, 3.3, 5.0, 6.3], "RPBE": [0.59, 1.13, 2.9, 4.7, 6.0], "bonds_at_the_saddle": "C–H 1.65 Å", "log10_prefactor": 14.6}, {"step": "CH2C(O)CHC(CH)O* → CH2C(O)CHC(C)O* + H*", "times": "3", "rev-vdW-DF2": [-0.2, 0.45, 9.4, 10.1, 10.6], "r²SCAN+rVV10": [-0.29, 0.41, 9.9, 10.5, 10.9], "optB88-vdW": [-0.16, 0.5, 8.9, 9.7, 10.2], "RPBE": [-0.2, 0.45, 9.4, 10.1, 10.5], "bonds_at_the_saddle": "C–H 1.62 Å", "log10_prefactor": 14.0}, {"step": "CH2C(O)CHC(C)O* → CH2C(CH)O* + CCO*", "times": "3", "rev-vdW-DF2": [0.13, 0.92, 5.1, 6.7, 7.9], "r²SCAN+rVV10": [0.21, 1.06, 3.6, 5.5, 6.9], "optB88-vdW": [0.12, 0.91, 5.2, 6.8, 8.0], "RPBE": [-0.25, 0.66, 7.9, 9.1, 9.9], "bonds_at_the_saddle": "C–C 1.93 Å", "log10_prefactor": 14.9}, {"step": "CH2C(CH)O* → CH2C(C)O* + H*", "times": "3", "rev-vdW-DF2": [-0.27, 0.37, 10.2, 10.7, 11.1], "r²SCAN+rVV10": [-0.33, 0.36, 10.3, 10.8, 11.2], "optB88-vdW": [-0.23, 0.41, 9.7, 10.3, 10.8], "RPBE": [-0.22, 0.41, 9.7, 10.3, 10.8], "bonds_at_the_saddle": "C–H 1.61 Å", "log10_prefactor": 14.0}, {"step": "CH2C(C)O* → CCO* + CH2*", "times": "3", "rev-vdW-DF2": [-0.27, 0.54, 8.8, 9.7, 10.3], "r²SCAN+rVV10": [-0.24, 0.63, 7.9, 9.0, 9.7], "optB88-vdW": [-0.24, 0.61, 8.1, 9.1, 9.8], "RPBE": [-0.49, 0.41, 10.3, 10.9, 11.3], "bonds_at_the_saddle": "C–C 1.91 Å", "log10_prefactor": 14.5}, {"step": "CCO* → CO* + C*", "times": "6", "rev-vdW-DF2": [-0.63, 0.38, 9.0, 9.6, 10.0], "r²SCAN+rVV10": [-0.81, 0.31, 9.7, 10.2, 10.6], "optB88-vdW": [-0.62, 0.43, 8.4, 9.2, 9.7], "RPBE": [-0.59, 0.44, 8.4, 9.1, 9.6], "bonds_at_the_saddle": "C–C 1.76 Å", "log10_prefactor": 13.0}, {"step": "CO* → CO(g)", "times": "6", "rev-vdW-DF2": [2.03, 2.03, -5.3, -1.7, 0.8], "r²SCAN+rVV10": [2.22, 2.22, -7.3, -3.4, -0.6], "optB88-vdW": [1.99, 1.99, -4.8, -1.3, 1.1], "RPBE": [1.65, 1.65, -1.2, 1.7, 3.7], "log10_prefactor": 16.2}, {"step": "CH2* → CH* + H*", "times": "3", "rev-vdW-DF2": [-0.59, 0.07, 12.9, 12.9, 13.0], "r²SCAN+rVV10": [-0.65, 0.06, 13.0, 13.0, 13.0], "optB88-vdW": [-0.57, 0.08, 12.7, 12.8, 12.8], "RPBE": [-0.55, 0.07, 12.8, 12.9, 12.9], "bonds_at_the_saddle": "C–H 1.50 Å", "log10_prefactor": 13.5}, {"step": "2 CH* → C2H2*", "times": "3/2", "rev-vdW-DF2": [0.42, 1.22, -0.2, 2.1, 3.7], "r²SCAN+rVV10": [0.53, 1.34, -1.6, 1.0, 2.7], "optB88-vdW": [0.45, 1.23, -0.4, 2.0, 3.6], "RPBE": [0.38, 1.17, 0.3, 2.5, 4.1], "bonds_at_the_saddle": "C–C 2.09 Å", "log10_prefactor": 12.8}, {"step": "C2H2* → CHC* + H*", "times": "3/2", "rev-vdW-DF2": [-0.07, 0.68, 7.3, 8.3, 9.1], "r²SCAN+rVV10": [-0.15, 0.65, 7.6, 8.6, 9.4], "optB88-vdW": [-0.02, 0.73, 6.7, 7.9, 8.8], "RPBE": [-0.01, 0.74, 6.6, 7.8, 8.7], "bonds_at_the_saddle": "C–H 1.59 Å", "log10_prefactor": 14.3}, {"step": "CHC* → C2* + H*", "times": "3/2", "rev-vdW-DF2": [0.48, 1.31, 0.7, 2.9, 4.5], "r²SCAN+rVV10": [0.42, 1.31, 0.7, 2.9, 4.5], "optB88-vdW": [0.52, 1.35, 0.3, 2.6, 4.2], "RPBE": [0.55, 1.37, 0.0, 2.4, 4.0], "bonds_at_the_saddle": "C–H 1.60 Å", "log10_prefactor": 14.4}, {"step": "C* + N* → CN*", "times": "6", "rev-vdW-DF2": [0.95, 2.32, -10.8, -6.6, -3.6], "r²SCAN+rVV10": [1.06, 2.52, -13.0, -8.4, -5.1], "optB88-vdW": [0.9, 2.32, -10.9, -6.6, -3.6], "RPBE": [0.79, 2.24, -10.0, -5.8, -2.9], "bonds_at_the_saddle": "C–N 1.90 Å", "log10_prefactor": 13.8}, {"step": "CN* + H* → HCN*", "times": "6", "rev-vdW-DF2": [0.1, 0.85, 4.3, 5.9, 7.0], "r²SCAN+rVV10": [0.2, 0.9, 3.7, 5.4, 6.6], "optB88-vdW": [0.11, 0.86, 4.2, 5.8, 6.9], "RPBE": [0.16, 0.84, 4.4, 6.0, 7.1], "bonds_at_the_saddle": "C–H 1.47 Å", "log10_prefactor": 13.4}, {"step": "HCN* → HCN(g)", "times": "6", "rev-vdW-DF2": [2.05, 2.05, -4.6, -0.9, 1.7], "r²SCAN+rVV10": [2.3, 2.3, -7.3, -3.1, -0.2], "optB88-vdW": [1.86, 1.86, -2.7, 0.7, 3.1], "RPBE": [1.21, 1.21, 4.3, 6.4, 8.0], "log10_prefactor": 17.1}, {"step": "2 H* → H2*, with no saddle by assumption", "times": "15/2", "note": "Many starts of H2* fell apart as they relaxed on the learned potential PET-MAD, so the simulation lets it split and rejoin with no saddle, beside any path that has one. DFT didn't test that.", "reaction_energy_eV": {"rev-vdW-DF2": 0.71, "r²SCAN+rVV10": 0.77, "optB88-vdW": 0.67, "RPBE": 0.66}}, {"step": "H2* → H2(g)", "times": "15/2", "rev-vdW-DF2": [0.52, 0.52, 9.1, 9.9, 10.5], "r²SCAN+rVV10": [0.69, 0.69, 7.3, 8.5, 9.3], "optB88-vdW": [0.44, 0.44, 9.9, 10.6, 11.1], "RPBE": [0.28, 0.28, 11.6, 12.0, 12.3], "log10_prefactor": 14.5}, {"step": "Ru* → Ru(s)", "reaction_energy_eV": {"rev-vdW-DF2": -1.34, "r²SCAN+rVV10": -1.37, "optB88-vdW": -1.26, "RPBE": -1.24}}]}, {"dose": "NH3", "sum": "9 NH3(g) + 3/2 C2* → 3 HCN(g) + 12 H2(g) + 6 N*", "steps": [{"step": "NH3(g) → NH3*", "times": "9", "rev-vdW-DF2": [-1.19, 0.0, 5.3, 5.2, 5.2], "r²SCAN+rVV10": [-1.3, 0.0, 5.3, 5.2, 5.2], "optB88-vdW": [-1.17, 0.0, 5.3, 5.2, 5.2], "RPBE": [-0.64, 0.0, 5.3, 5.2, 5.2]}, {"step": "NH3* + N* → NH2* + NH*", "times": "9", "rev-vdW-DF2": [0.0, 1.21, 0.8, 2.8, 4.2], "r²SCAN+rVV10": [0.01, 1.29, 0.1, 2.2, 3.6], "optB88-vdW": [0.01, 1.22, 0.8, 2.8, 4.2], "RPBE": [0.14, 1.29, 0.0, 2.1, 3.6], "bonds_at_the_saddle": "N–H 1.17 Å, N–H 1.58 Å", "log10_prefactor": 13.5}, {"step": "NH2* → NH* + H*", "times": "9", "rev-vdW-DF2": [-0.68, 0.69, 7.2, 8.2, 9.0], "r²SCAN+rVV10": [-0.77, 0.69, 7.2, 8.2, 9.0], "optB88-vdW": [-0.62, 0.75, 6.6, 7.7, 8.5], "RPBE": [-0.55, 0.79, 6.1, 7.3, 8.2], "bonds_at_the_saddle": "N–H 1.36 Å", "log10_prefactor": 14.3}, {"step": "NH* → H* + N*", "times": "18", "rev-vdW-DF2": [-0.18, 1.07, 3.3, 5.1, 6.3], "r²SCAN+rVV10": [-0.25, 1.1, 3.0, 4.8, 6.1], "optB88-vdW": [-0.13, 1.12, 2.9, 4.7, 6.0], "RPBE": [-0.15, 1.09, 3.2, 5.0, 6.2], "bonds_at_the_saddle": "N–H 1.44 Å", "log10_prefactor": 14.5}, {"step": "C2* + H* → CHC*", "times": "3/2", "rev-vdW-DF2": [-0.48, 0.82, 4.7, 6.3, 7.4], "r²SCAN+rVV10": [-0.42, 0.89, 4.1, 5.7, 6.9], "optB88-vdW": [-0.52, 0.83, 4.7, 6.3, 7.3], "RPBE": [-0.55, 0.82, 4.8, 6.3, 7.4], "bonds_at_the_saddle": "C–H 1.60 Å", "log10_prefactor": 13.5}, {"step": "CHC* → CH* + C*", "times": "3/2", "rev-vdW-DF2": [-0.3, 1.04, 2.1, 3.9, 5.3], "r²SCAN+rVV10": [-0.41, 1.07, 1.8, 3.7, 5.1], "optB88-vdW": [-0.32, 1.03, 2.2, 4.0, 5.4], "RPBE": [-0.26, 1.05, 2.0, 3.9, 5.2], "bonds_at_the_saddle": "C–C 2.12 Å", "log10_prefactor": 13.1}, {"step": "CH* → C* + H*", "times": "3/2", "rev-vdW-DF2": [0.05, 0.84, 5.2, 6.6, 7.6], "r²SCAN+rVV10": [-0.04, 0.82, 5.4, 6.8, 7.8], "optB88-vdW": [0.11, 0.9, 4.6, 6.1, 7.2], "RPBE": [0.12, 0.9, 4.7, 6.2, 7.2], "bonds_at_the_saddle": "C–H 1.62 Å", "log10_prefactor": 14.1}, {"step": "C* + N* → CN*", "times": "3", "values": "as above"}, {"step": "CN* + H* → HCN*", "times": "3", "values": "as above"}, {"step": "HCN* → HCN(g)", "times": "3", "values": "as above"}, {"step": "2 H* → H2*, with no saddle by assumption", "times": "12", "values": "as above"}, {"step": "H2* → H2(g)", "times": "12", "values": "as above"}]}]}, "competing_reactions": {"fastest_steps_of_each_reactant_and_ligand": {"Ru(acac)3*": [{"step": "Ru(acac)3* → Ru(CH3C(O)CHC(CH2)O)(acac)2* + H*", "values": "as above"}, {"step": "Ru(acac)3* → Ru(acac)2* + acac*", "note": "Its top is the highest of several saddles.", "rev-vdW-DF2": [-1.77, 0.41, 8.1, 8.9, 9.5], "r²SCAN+rVV10": [-1.97, 0.45, 7.7, 8.6, 9.2], "optB88-vdW": [-1.48, 0.37, 8.5, 9.3, 9.8], "RPBE": [-0.64, 0.32, 9.1, 9.8, 10.2], "bonds_at_the_saddle": "Ru–O 2.08 Å", "log10_prefactor": 12.5}, {"step": "Ru(acac)3* + H* → Ru(acac)2* + Hacac*", "note": "Its top isn't a converged saddle, but is held where a learned potential's was.", "rev-vdW-DF2": [-1.18, 1.11, 1.6, 3.7, 5.1], "r²SCAN+rVV10": [-1.3, 1.11, 1.7, 3.7, 5.2], "optB88-vdW": [-0.93, 1.08, 1.9, 3.9, 5.3], "RPBE": [-0.16, 0.96, 3.2, 5.0, 6.3], "log10_prefactor": 13.4}, {"step": "Ru(acac)3* → Ru(acac)3(g)", "rev-vdW-DF2": [3.3, 3.3, -12.5, -6.3, -1.9], "r²SCAN+rVV10": [3.88, 3.88, -18.7, -11.4, -6.3], "optB88-vdW": [3.23, 3.23, -11.8, -5.7, -1.4], "RPBE": [-1.01, 0.0, 13.0, 13.1, 13.1], "log10_prefactor": 22.7}], "NH3*": [{"step": "NH3* → NH3(g)", "rev-vdW-DF2": [1.19, 1.19, 3.7, 5.6, 7.0], "r²SCAN+rVV10": [1.3, 1.3, 2.4, 4.6, 6.1], "optB88-vdW": [1.17, 1.17, 3.9, 5.8, 7.2], "RPBE": [0.64, 0.64, 9.5, 10.4, 11.1], "log10_prefactor": 16.1}, {"step": "acac* + NH3* → Hacac* + NH2*", "rev-vdW-DF2": [0.41, 1.04, 1.7, 3.4, 4.7], "r²SCAN+rVV10": [0.44, 1.08, 1.2, 3.1, 4.4], "optB88-vdW": [0.43, 1.03, 1.7, 3.5, 4.8], "RPBE": [0.47, 1.14, 0.6, 2.6, 4.0], "bonds_at_the_saddle": "N–H 1.87 Å, O–H 1.01 Å", "log10_prefactor": 12.6}, {"step": "NH3* + O* → NH2* + OH*", "rev-vdW-DF2": [0.55, 1.15, 1.0, 3.0, 4.4], "r²SCAN+rVV10": [0.57, 1.22, 0.3, 2.4, 3.9], "optB88-vdW": [0.58, 1.14, 1.1, 3.1, 4.5], "RPBE": [0.66, 1.13, 1.2, 3.2, 4.6], "bonds_at_the_saddle": "N–H 2.07 Å, H–O 0.99 Å", "log10_prefactor": 13.1}, {"step": "NH3* → NH2* + H*", "rev-vdW-DF2": [-0.18, 1.21, 1.0, 3.0, 4.4], "r²SCAN+rVV10": [-0.24, 1.24, 0.7, 2.8, 4.2], "optB88-vdW": [-0.12, 1.27, 0.4, 2.5, 3.9], "RPBE": [-0.01, 1.36, -0.6, 1.7, 3.2], "bonds_at_the_saddle": "N–H 1.42 Å", "log10_prefactor": 13.7}], "acac*": [{"step": "acac* → CH3C(O)CHC(CH2)O* + H*", "rev-vdW-DF2": [-0.54, 0.24, 12.0, 12.2, 12.4], "r²SCAN+rVV10": [-0.72, 0.12, 13.0, 13.1, 13.1], "optB88-vdW": [-0.45, 0.34, 11.0, 11.4, 11.7], "RPBE": [-0.41, 0.34, 11.0, 11.4, 11.7], "bonds_at_the_saddle": "C–H 1.43 Å", "log10_prefactor": 14.4}, {"step": "acac* + NH3* → Hacac* + NH2*", "values": "as above"}]}, "the_precursor_alone": {"about": "One dose and purge of the precursor on the clean face at 400 °C, in rev-vdW-DF2's simulation.", "gases_given_off_less_taken_up_per_nm2": {"H2(g)": 8.9, "CO(g)": 5.1, "Ru(acac)3(g)": -0.85}, "left_on_each_nm2": {"C2*": 2.9, "C*": 1.8}, "one_of_its_routes": "Ru(acac)3(g) → Ru(s) + 6 CO(g) + 21/2 H2(g) + 3 C2* + 3 C*", "steps": [{"step": "Ru(acac)3(g) → Ru(acac)3*", "values": "as above"}, {"step": "Ru(acac)3* → Ru(CH3C(O)CHC(CH2)O)(acac)2* + H*", "values": "as above"}, {"step": "Ru(CH3C(O)CHC(CH2)O)(acac)2* → Ru(acac)2* + CH3C(O)CHC(CH2)O*", "values": "as above"}, {"step": "Ru(acac)2* → Ru(CH3C(O)CHC(CH2)O)(acac)* + H*", "values": "as above"}, {"step": "Ru(CH3C(O)CHC(CH2)O)(acac)* → Ru(acac)* + CH3C(O)CHC(CH2)O*", "values": "as above"}, {"step": "Ru(acac)* → Ru(CH3C(O)CHC(CH2)O)* + H*", "values": "as above"}, {"step": "Ru(CH3C(O)CHC(CH2)O)* → Ru* + CH3C(O)CHC(CH2)O*", "values": "as above"}, {"step": "CH3C(O)CHC(CH2)O* → CH2C(O)CHC(CH2)O* + H*", "times": "3", "values": "as above"}, {"step": "CH2C(O)CHC(CH2)O* → CH2C(O)CHC(CH)O* + H*", "times": "3", "values": "as above"}, {"step": "CH2C(O)CHC(CH)O* → CH2C(O)CHC(C)O* + H*", "times": "3", "values": "as above"}, {"step": "CH2C(O)CHC(C)O* → CH2C(CH)O* + CCO*", "times": "3", "values": "as above"}, {"step": "CH2C(CH)O* → CH2C(C)O* + H*", "times": "3", "values": "as above"}, {"step": "CH2C(C)O* → CCO* + CH2*", "times": "3", "values": "as above"}, {"step": "CCO* → CO* + C*", "times": "6", "values": "as above"}, {"step": "CO* → CO(g)", "times": "6", "values": "as above"}, {"step": "CH2* → CH* + H*", "times": "3", "values": "as above"}, {"step": "CH* + C* → CHC*", "times": "3", "rev-vdW-DF2": [0.3, 1.35, -1.4, 1.1, 2.9], "r²SCAN+rVV10": [0.41, 1.48, -2.8, 0.0, 1.9], "optB88-vdW": [0.32, 1.36, -1.5, 1.1, 2.8], "RPBE": [0.26, 1.31, -0.9, 1.5, 3.2], "bonds_at_the_saddle": "C–C 2.12 Å", "log10_prefactor": 13.0}, {"step": "CHC* → C2* + H*", "times": "3", "values": "as above"}, {"step": "2 H* → H2*, with no saddle by assumption", "times": "21/2", "values": "as above"}, {"step": "H2* → H2(g)", "times": "21/2", "values": "as above"}, {"step": "Ru* → Ru(s)", "values": "as above"}]}, "by_thermodynamics": {"about": "Each reactant's most favourable overall reaction by itself or with the film, whatever its rate, among the calculated solids and this network's gases, by rev-vdW-DF2's free energy at 300 °C.", "Ru(acac)3": {"reaction": "Ru(acac)3(g) → Ru(s) + 27/4 C(s) + 3 CO2(g) + 21/4 CH4(g)", "electronic energy, and free energy at 200, 300 and 400 °C with each gas at 1 bar, in eV": {"rev-vdW-DF2": [-4.47, -9.47, -10.4, -11.32], "r²SCAN+rVV10": [-4.12, -9.11, -10.05, -10.97], "optB88-vdW": [-4.3, -9.3, -10.24, -11.15], "RPBE": [-5.27, -10.27, -11.2, -12.12]}, "agreement": "The functionals agree on the sign at 300 °C, where they differ by up to 1.15 eV, or 11% of its mean size."}, "NH3": {"reaction": "NH3(g) → 3/2 H2(g) + 1/2 N2(g)", "electronic energy, and free energy at 200, 300 and 400 °C with each gas at 1 bar, in eV": {"rev-vdW-DF2": [0.84, -0.01, -0.12, -0.24], "r²SCAN+rVV10": [0.99, 0.14, 0.03, -0.09], "optB88-vdW": [0.77, -0.08, -0.19, -0.31], "RPBE": [0.8, -0.05, -0.16, -0.28]}, "agreement": "The functionals disagree on the sign at 300 °C, where they differ by up to 0.22 eV, or 176% of its mean size."}}, "decomposition_in_the_gas": {"method": "Single points in Gaussian bases in our DFT code, on PBE0-D3(BJ) structures, for the single steps that a search with the learned potential OrbMol-v2 found likeliest. Saddles have transition-state theory's rates, and bonds that break without one a ceiling, from rejoining at every collision. The rates are for 10 Pa of the vapour in 100 Pa of N2, and are forward ones alone, so less is lost where the products rejoin. Surfaces, chains and routes of several steps aren't counted, and can be far faster. Against 5 measured rates of silanes' and aluminium alkyls' eliminations at high pressure, the rates were off by a mean factor of 18.1 in ωB97M-V, 19.8 in PBE0-D3(BJ) and 86.0 in r²SCAN-D4. As free-energy barriers, in ωB97M-V, 8 differences between them of over 0.2 eV (0.68 on average) were 29% off, and 100% had the right sign. So ωB97M-V missed our pass mark (tenfold, with differences under 50% off and 85% right in sign). No transition metal's rate was checked, nor the slowing at low pressure. These rates aren't in the simulation.", "Ru(acac)3": {"fastest_at_400_°C": "Ru(acac)3 → Ru(CH3C(O)CHCO)(acac)2 + CH3", "log10 of a ceiling on the calculated channels' forward rate per second at 200, 300 and 400 °C": {"ωB97M-V": [-11.2, -6.0, -2.2], "PBE0-D3(BJ)": [-10.8, -5.5, -1.7], "r²SCAN-D4": [-7.6, -3.1, 0.1], "ωB97M(2)": [-9.3, -4.5, -1.1]}}, "NH3": {"fastest_at_400_°C": "NH3 → NH2 + H", "log10 of a ceiling on the calculated channels' forward rate per second at 200, 300 and 400 °C": {"ωB97M-V": [-38.2, -29.6, -23.6], "PBE0-D3(BJ)": [-36.8, -28.6, -22.7], "r²SCAN-D4": [-36.3, -28.1, -22.3], "ωB97M(2)": [-38.4, -29.8, -23.8], "CCSD(T)": [-37.9, -29.4, -23.5]}}}}, "simulated_growth": {"about": "Simulated every 25 °C. Growth is the metal's atoms a nm² in the last cycle, and counts from 0.15. It's unlimited, as in chemical vapour deposition, if it's over 30 or if a dose of the precursor by itself still deposits over a quarter as much after 200 to 1,900 s of it, on the shared steps, which lack any traps or routes that this cycle's add. That deposit may then still be changing, by tenfold or more. What one reactant deposits otherwise is named at about that share, and etching is a net loss of the metal. Such rates assume an endless supply of gas. Self-limited growth needn't be saturated, since the cycle may clear the residues that stop a reactant by itself. A window is where growth is self-limited, the metal's share of the deposit is within 9 at.% of the film's, the precursor doesn't go on depositing with its residues, and no foreign solid is named. One is named only if it's favoured at the end of every dose (in unlimited growth, of the precursor's), among the elements and the incomplete set of compounds, nearly all binary, that were calculated. The face also has to hold over one atom a nm² of each of its foreign elements, even if only in whole ligands, so a solid may be favoured within a window too. Of several, the one that gains most for each of its atoms is named, though another may be more stable. Where the cycles swing, and no solid passes that test in all of them, one that passes it in over half of them is named. Wherever growth passed those tests as self-limited, up to five cycles were also run with the precursor's dose 100 times as long, and likewise with that of any co-reactant with Al or Zn. The precursor's part of a deposit is its metal, and that co-reactant's is all the rest. Unless that part was then under 4.5 atoms a nm², or under 7.5 times the usual growth, whole runs followed with the dose 10 and 100 times as long, and one that swings gives its mean. A rise from one length to the next is steep if each usual dose's length adds over 0.15 atoms a nm², and over a quarter of the usual growth. Growth doesn't count as self-limited where that part passes 45 atoms a nm² (80 for the precursor on a metal, with a co-reactant of Si or B, or with one of Al or Zn where the precursor alone deposits under 0.15) with or after a steep rise, even if it then levels off. Where the hundredfold dose gave under 45, but over 13.5 and over 22.5 times the usual growth, a dose 1,000 times as long was run too, which counts only if its own rise is steep. All those runs start from the clean face, which a longer dose can poison sooner, so a rise can be missed. The amounts are given up to 400 °C, and not for the further runs. All four functionals put every checked deposition from a halide, a carbonyl or RuO4 too far uphill, by about half of its enthalpy's mean size, so a lack of growth, or etching, may be false even where they agree.", "doubt": "The precursor's carbon has no sink in the model's main runs, so any that stays shuts the face, and limits the growth by assumption. A lack of deposition by the precursor alone, or a window's upper end, is therefore no sign that it's stable. In the other limit, if its carbon can also become graphite with no barrier, which may be too easy, the precursor alone first goes on depositing at 175 °C in rev-vdW-DF2. Only bare C atoms and chains become graphite, so any other fragments can jam the face, and delay that by over 100 K. At 325 °C in rev-vdW-DF2; 300 °C in optB88-vdW the cycles don't settle, but swing, and their mean is given. Such swings need the model's uniform layer, and may not be real. Whether rev-vdW-DF2 has a window rests on which adsorbates are assumed to crowd each other.", "rev-vdW-DF2": {"outcomes": {"50 to 300 °C": "no growth of Ru, with solid C favoured", "325 to 350 °C": "self-limited growth, with solid C favoured", "375 to 650 °C": "self-limited growth"}, "°C": [100, 150, 200, 250, 300, 350, 400], "Ru in a cycle": [0, 0, 0, 0.0087, 0.11, 0.82, 1.0], "Ru from the precursor alone, with no sink for its carbon": [0, 0, 0, 0, 0, 0, 0], "Ru from the precursor alone, if its residues can form solids, and its carbon graphite, with no barrier": [0, 0.025, 0.96, 15, 150, 1100, 6000], "where_the_layer_swings_from_cycle_to_cycle_so_that_the_last_ones'_mean_is_given": "325 °C", "C left in broken ligands by its first dose": [9.2, 10, 16, 13, 11, 9.0, 7.7], "at_300_°C_where_the_cycles_give_no_growth": {"left_on_each_nm2": {"N*": 6.7, "C2*": 2.1, "CHC*": 1.7, "C*": 1.1}, "most_limiting_step": "C* + N* → CN*, in the dose and purge of NH3. Its barrier on the bare face is 2.32 eV. Made ten times faster both ways, it raises the growth a few cycles later from 0.11 to 0.29, the most of 19 tried that pile up no residue. Over the last 20 of 200 more cycles the mean growth is 0.33 with that haste, and 0.11 without."}}, "r²SCAN+rVV10": {"outcomes": {"50 to 325 °C": "no growth of Ru, with solid C favoured", "350 to 400 °C": "self-limited growth, with solid C favoured", "425 to 650 °C": "self-limited growth"}, "°C": [100, 150, 200, 250, 300, 350, 400], "Ru in a cycle": [0, 0, 0, 0, 0.021, 0.2, 1.2], "Ru from the precursor alone, with no sink for its carbon": [0, 0.0057, 0, 0, 0, 0, 0], "Ru from the precursor alone, if its residues can form solids, and its carbon graphite, with no barrier": [0, 0.0072, 0.12, 2.3, 28, 240, 1400], "C left in broken ligands by its first dose": [9.2, 9.1, 10, 15, 12, 12, 11], "at_325_°C_where_the_cycles_give_no_growth": {"left_on_each_nm2": {"N*": 7.2, "C2*": 2.4, "CHC*": 2.0, "CH*": 1.1}, "most_limiting_step": "C* + N* → CN*, in the dose and purge of NH3. Its barrier on the bare face is 2.52 eV. Made ten times faster both ways, it raises the growth a few cycles later from 0.071 to 0.24, the most of 19 tried that pile up no residue. Over the last 20 of 200 more cycles the mean growth is 0.24 with that haste, and 0.071 without."}}, "optB88-vdW": {"outcomes": {"50 to 300 °C": "no growth of Ru, with solid C favoured", "325 to 350 °C": "self-limited growth, with solid C favoured", "375 to 650 °C": "self-limited growth"}, "°C": [100, 150, 200, 250, 300, 350, 400], "Ru in a cycle": [0, 0, 0, 0.011, 0.12, 0.71, 0.99], "Ru from the precursor alone, with no sink for its carbon": [0, 0.013, 0, 0, 0, 0, 0], "Ru from the precursor alone, if its residues can form solids, and its carbon graphite, with no barrier": [0, 0.043, 1.3, 14, 160, 1000, 5100], "where_the_layer_swings_from_cycle_to_cycle_so_that_the_last_ones'_mean_is_given": "300 °C", "C left in broken ligands by its first dose": [9.1, 9.3, 13, 11, 9.2, 8.0, 7.0], "at_300_°C_where_the_cycles_give_no_growth": {"left_on_each_nm2": {"N*": 6.4, "C*": 1.8, "C2*": 1.7, "CHC*": 0.69}}}, "RPBE": {"outcomes": {"50 to 650 °C": "no growth of Ru"}, "°C": [100, 150, 200, 250, 300, 350, 400], "Ru in a cycle": [0, 0, 0, 0, 0, 0, 0], "Ru from the precursor alone, with no sink for its carbon": [0, 0, 0, 0, 0, 0, 0], "Ru from the precursor alone, if its residues can form solids, and its carbon graphite, with no barrier": [0, 0, 0, 0, 0, 0, 0], "C left in broken ligands by its first dose": [0, 0, 0, 0, 0, 0, 0], "at_400_°C_where_the_cycles_give_no_growth": {"left_on_each_nm2": {"N*": 4.1}}}, "rev-vdW-DF2, if every adsorbate crowds every other": {"50 to 300 °C": "no growth of Ru, with solid C favoured", "325 to 475 °C": "no growth of Ru", "500 to 650 °C": "self-limited growth"}}, "one_simulated_cycle": {"about": "Cycle 3 of rev-vdW-DF2's simulation at 400 °C, on each nm². Only the largest amounts are given.", "doses": [{"dose": "Ru(acac)3", "gases_given_off_less_taken_up": {"H2(g)": 7.7, "HCN(g)": 6.3, "CO(g)": 6.2, "Ru(acac)3(g)": -1.0}, "left_after_its_purge": {"N*": 4.2, "C2*": 2.4, "C*": 2.0, "CN*": 0.15}}, {"dose": "NH3", "gases_given_off_less_taken_up": {"H2(g)": 14, "NH3(g)": -11, "HCN(g)": 3.0, "N2(g)": 0.67}, "left_after_its_purge": {"N*": 6.8, "CN*": 3.8}}]}, "simulated_window_up_to_400_°C": {"rev-vdW-DF2": "375 to 400 °C", "r²SCAN+rVV10": "none", "optB88-vdW": "375 to 400 °C", "RPBE": "none", "agreement": "The functionals disagree on whether there is one.", "rev-vdW-DF2, if every adsorbate crowds every other": "none", "what the precursor's own deposition leaves of each window if its carbon can also become graphite with no barrier": {"rev-vdW-DF2": "none", "optB88-vdW": "none"}, "caveat": "Within rev-vdW-DF2's window, a long dose of the precursor by itself favours solid C. It might go on decomposing on that solid, which the model can't show, so a real window may end far lower.", "solids_within_a_cycle": "At 400 °C rev-vdW-DF2 favours solid C after Ru(acac)3, by 0.80 eV an atom. The model keeps such atoms on top, for another dose to remove, so a real film may be less pure, or that solid.", "self-limited growth, without the window's other conditions": {"rev-vdW-DF2": "325 to 400 °C", "r²SCAN+rVV10": "350 to 400 °C", "optB88-vdW": "325 to 400 °C", "RPBE": "none"}}}